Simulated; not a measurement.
{"formula": "Dy2ReB6", "space_group": "Pbam", "property": "Bader charges", "method": {"name": "r²SCAN, with Bader's analysis of the density", "program": "our DFT code", "known_error": "In our tests on ten compounds of lanthanides with 4f in the core, our DFT code's charge on the lanthanide was 0.03 to 0.08 e higher than VASP's, and no other element's differed by more."}, "notes": ["Sites are numbered by element in the order of the structure's list, and are given only where an element's atoms differ by 0.05 e or more.", "A Bader charge is not an oxidation state: in a salt it's usually smaller, and in an alloy it also counts how the atoms share the space.", "Our own script averages the atoms' charges, and gives any maximum of the density on a bond between two like atoms of a non-metal or metalloid to those atoms.", "Electrons between the atoms, as in an electride, count as an atom's unless the density has a maximum there.", "The values leave out spin–orbit coupling.", "The remaining notes are on the crystal's structure and ground state.", "Dy is calculated as trivalent, with its 4f electrons held in the core, so their moment and levels are left out. Its PAW file is pslibrary's, regenerated with an added f projector that was set by agreement with VASP.", "The ground state's values with spin–orbit coupling are our DFT code's without it, plus the changes that VASP finds in r²SCAN, since our DFT code can't add it with our PAW files that hold 4f electrons in the core."], "structure": {"cell": {"a": 9.16, "b": 11.536, "c": 3.678}, "sites": [["Dy", "4g", 0.0575, 0.1305, 0], ["Dy", "4g", 0.1763, 0.414, 0], ["Re", "4g", 0.1381, 0.6792, 0], ["B", "4h", 0.0176, 0.2883, 0.5], ["B", "4h", 0.0532, 0.5673, 0.5], ["B", "4h", 0.1, 0.972, 0.5], ["B", "4h", 0.1306, 0.8141, 0.5], ["B", "4h", 0.2089, 0.2347, 0.5], ["B", "4h", 0.2485, 0.5818, 0.5]], "relaxed_in": "r²SCAN", "starting_structure": "a calculated one from the Materials Project"}, "values": {"mean_charges_e": {"Dy": 1.61, "Re": 0.25, "B": -0.58}, "charges_of_unlike_sites_e": {"Dy1": 1.52, "Dy2": 1.71, "B1": -0.57, "B2": -0.52, "B3": -0.72, "B4": -0.53, "B5": -0.57, "B6": -0.57}, "mean_basin_volumes_Å3": {"Dy": 13.5, "Re": 15.4, "B": 9.1}}, "ground_state": {"method": "r²SCAN", "program": "our DFT code", "energy_above_hull_meV_per_atom": 0, "magnetic_order_without_4f_moments": "none"}, "run_times": {"this_property": ["Our DFT code, r²SCAN single point with Bader charges (36 atoms, 240 k-points): 39 s on 16 vCPUs (AMD EPYC)."]}}